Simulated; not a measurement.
{"formula": "Sc4Ga2O", "space_group": "I4/mmm", "property": "orbital make-up of the electronic states", "method": {"name": "r²SCAN, with Löwdin's projections of the states", "program": "our DFT code", "known_error": "In our tests on 61 crystals, our DFT code and VASP agreed within 0.05 eV on a centre and 1 point on a share nine times in ten, but another choice of orbitals often changes a share by 10 to 60% of itself, and typically moves a centre by 0.1 eV, or by 0.3 for an early metal's d and 0.7 for a metal's p."}, "notes": ["Our DFT code projects the states on free atoms' orbitals, made orthogonal by Löwdin's method, and our own script averages over energy, so counts and shares are approximate.", "A shell's centre is the mean energy of the middle 80% of its filled states, over all its element's atoms, and its marks are the means around their 10% and 90% points. Its count includes its share of the bonds, so a formally empty shell has one too.", "What a shell has below the lowest energy that is counted, as in the 2s bands of N, O and F, is left out, so its count can be short.", "Energies are from the Fermi level, and states are counted down to −12 eV, or −17 for Ga 4s. A shell may have gaps between its marks, so its centre is a mean and needn't be a level. Weight in a distant band can pull a mark far out, and the centre too.", "Densities of states are of both spins, and are converged to about 5%, except beside narrow peaks and in dips. Those at the Fermi level are averaged over about 0.1 eV, so beside a steep edge they take in its tail.", "The rest of the states lies in shells that aren't named, such as most elements' outer s, or in no orbital, as between the atoms. Most metals' empty p shells aren't projected on, so their neighbours' counts and shares take in part of that weight.", "The d shell of Sc is wide enough to take in part of the neighbours' states, so its weight in the filled states and at the Fermi level can be too high."], "structure": {"cell": {"a": 4.204, "c": 14.628}, "sites": [["Sc", "4c", 0, 0.5, 0], ["Sc", "4e", 0, 0, 0.1686], ["Ga", "4e", 0, 0, 0.3624], ["O", "2a", 0, 0, 0]], "relaxed_in": "r²SCAN", "starting_structure": "a calculated one from the Alexandria database"}, "values": {"filled_shells": {"Sc 3d": {"electrons_per_atom": 1.7, "centre_eV": -2.2, "lower_mark_eV": -6.7, "upper_mark_eV": -0.7}, "Ga 4s": {"electrons_per_atom": 1.3, "centre_eV": -6.44, "lower_mark_eV": -7.7, "upper_mark_eV": -4.7}, "Ga 4p": {"electrons_per_atom": 2.8, "centre_eV": -1.77, "lower_mark_eV": -3.4, "upper_mark_eV": -0.8}, "O 2p": {"electrons_per_atom": 4.9, "centre_eV": -6.97, "lower_mark_eV": -7.8, "upper_mark_eV": -6.2}}, "states_at_the_fermi_level_per_eV_per_atom": 0.21, "mean_states_per_eV_per_atom_in_ranges_from_the_fermi_level": {"−1.5 to 0 eV": 0.59, "−0.3 to 0 eV": 0.14, "0 to 0.3 eV": 1.01, "0 to 1.5 eV": 0.91}, "shares_at_the_fermi_level_percent": {"Sc 3d": 84, "Ga 4p": 10, "Ga 4s": 1, "O 2p": 1, "the rest": 5}, "states_at_the_fermi_level_per_eV_per_atom_of_its_element": {"Sc 3d": 0.31, "Ga 4s": 0.006, "Ga 4p": 0.075, "O 2p": 0.009}}, "ground_state": {"method": "r²SCAN", "program": "our DFT code", "energy_above_hull_meV_per_atom": 41, "magnetic_order": "none"}, "notes_on_the_results": {"notes": ["Within 1.5 eV of the Fermi level the density of states, per eV and atom and averaged over about 0.1 eV, is highest (1.29) at +0.25 eV. It stays above half of that from +0.08 to +0.53 eV. Within 1.5 eV of the Fermi level it is lowest (0.12) at −0.15 eV."]}, "run_times": {"this_property": ["Our DFT code, r²SCAN single point with density of states (7 atoms, 9×9×9 k-mesh, 16×16×16 k-mesh for the density of states): 13 s on 16 vCPUs (AMD EPYC)."]}}